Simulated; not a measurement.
{"formula": "NdPdGe2", "space_group": "Cmcm", "property": "plasma frequency and Fermi velocity", "method": {"name": "r²SCAN", "program": "Our DFT code and BoltzTraP2 26.3.1", "known_error": "In our tests on 28 metals, its plasma frequencies missed the measured ones by 13% in the median and were mostly too high, most of all in the magnets Fe and FeSn, at 1.7 and 2.6 times the measured."}, "notes": ["BoltzTraP2 interpolated the bands from 1454 irreducible k-points. The sums over the Fermi surface are at 300 K, without spin–orbit coupling. The plasma frequency is Drude's, unscreened. All electrons are taken to have one mean free path λ, which isn't calculated. Correlations that make electrons heavier are left out.", "The remaining notes are on the crystal's structure and ground state.", "Nd is calculated as trivalent, with its 4f electrons held in the core, so their moment and levels are left out. Its PAW file is pslibrary's, regenerated with an added f projector that was set by agreement with VASP."], "values": {"plasma_frequency_eV": 4.54, "rms_fermi_velocity_1e5_m_per_s": 6.99, "resistivity_times_mean_free_path_1e-16_ohm_m2": 17.5, "lowest_plasma_frequency_eV": 3.32, "highest_plasma_frequency_eV": 5.14, "resistivity_times_mean_free_path_along_best_axis_1e-16_ohm_m2": 14.2, "resistivity_times_mean_free_path_along_worst_axis_1e-16_ohm_m2": 29.9}, "structure": {"cell": {"a": 4.3, "b": 17.311, "c": 4.395}, "sites": [["Nd", "4c", 0, 0.1073, 0.25], ["Pd", "4c", 0, 0.3236, 0.25], ["Ge", "4c", 0, 0.4644, 0.25], ["Ge", "4c", 0, 0.7481, 0.25]], "relaxed_in": "r²SCAN", "starting_structure": "a calculated one from the Materials Project"}, "ground_state": {"method": "r²SCAN", "program": "our DFT code", "energy_above_hull_meV_per_atom": 6, "magnetic_order_without_4f_moments": "none"}, "notes_on_the_results": {"notes": ["The plasma frequency is 5.14 eV along a, 4.93 along c and 3.32 along b, with a root mean square of 4.54. On their own k-mesh, these sums have 0.33 states per eV and atom at the Fermi level.", "The resistivity times λ is 14.2 × 10⁻¹⁶ Ω m² along a, 14.7 along c and 29.9 along b, with a harmonic mean of 17.5."]}, "run_times": {"this_property": ["Our DFT code, r²SCAN single point with band energies (8 atoms, 270 k-points, bands at 112 k-points): 29 s on 4 vCPUs (AMD EPYC).", "Our DFT code, r²SCAN single point with band energies, 6 runs (8 atoms, 270 k-points): from 9 s (bands at 216 k-points) to 34 s (bands at 1,454 k-points) on 16 vCPUs (AMD EPYC), summing to 1.8 min.", "BoltzTraP2, band interpolation and Boltzmann transport, 4 runs (8 atoms, 5 bands): from 6 s (216 irreducible k-points) to 17 s (1,454 irreducible k-points) on 4 vCPUs (AMD EPYC), summing to 39 s.", "Together these used 34 vCPU-minutes."]}}